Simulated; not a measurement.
{"formula": "Pd6AgAu", "space_group": "P4/mmm", "property": "electric field gradients and quadrupole couplings", "method": {"name": "r²SCAN", "program": "dft", "known_error": "In our tests on 74 crystals, none a known magnet or with a U, 83 quadrupole couplings lay typically 10% from the measured ones, but small ones can be far off, and in four salts with nearly degenerate d orbitals Fe's Mössbauer splittings were mostly 1.6 to 3 times too large."}, "notes": ["Spin–orbit coupling is left out, which can move the gradients at and beside Au. In our tests it moved some heavy elements' by next to nothing, and Bi's in Bi₂Se₃ by over half.", "The gradients are those of the magnetic state, whose order, uneven filling of the orbitals or slight distortion can give a site a gradient or an asymmetry that the structure's symmetry forbids."], "caution": "Some of these results are doubtful; see the notes after them.", "structure": {"cell": {"a": 3.947, "c": 7.958}, "sites": [["Pd", "1a", 0, 0, 0], ["Pd", "1b", 0, 0, 0.5], ["Pd", "4i", 0, 0.5, 0.2492], ["Ag", "1c", 0.5, 0.5, 0], ["Au", "1d", 0.5, 0.5, 0.5]], "relaxed_in": "r²SCAN", "starting_structure": "a calculated one from the Alexandria database"}, "values": {"sites": null}, "ground_state": {"method": "r²SCAN", "program": "dft", "energy_above_hull_meV_per_atom": 9, "magnetic_order": "ferromagnetic", "kind_of_order_is_decided_in_this_method": false}, "notes_on_the_results": {"notes": ["The gradients are for atoms at rest. Vzz is the tensor's principal value of largest size, in 10²¹ V/m², and η its asymmetry. C_Q is the size of eQVzz/h, for ¹⁹⁷Au, which has spin 3/2 and Q = +547 mb (Stone, IAEA, INDC(NDS)-0833, 2021). A site's number counts its element's sites in the structure's order. None is given as a value, since a gradient at Au didn't settle.", "The gradient at Au didn't settle, since its Vzz of about −0.13 changes by 0.11 on a coarser mesh of k-points.", "Vzz at other sites: Pd1 +2.40, Pd2 +3.05, Pd3 +2.65, Ag +0.23.", "At another element's site that isn't called unsure, a coarser mesh of k-points may change the gradient by up to a quarter, or by 0.04 × 10²¹ V/m² where it is small.", "The remaining notes are on the crystal's structure and ground state.", "The magnetic order is undecided, since the lowest states are too close to rank with confidence. DFT often gives a metal weak moments that the real one lacks, so this one's may not be real."]}, "run_times": {"this_property": ["r²SCAN single point with electric field gradients, 2 runs (8 atoms, spin-polarised, 800 eV cutoff): 68 s (1,536 k-points) and 2.2 min (3,150 k-points) on 16 vCPUs (AMD EPYC)."]}}